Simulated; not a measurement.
{"formula": "Ca2AgSbS4", "space_group": "Fmm2", "property": "Mössbauer parameters", "of": {"nucleus": "121Sb"}, "method": {"name": "r²SCAN", "program": "dft", "known_error": "In our tests its isomer shifts missed 16 measured ones by 0.5 mm/s on average, and its quadrupole couplings missed 83 measured ones of various elements, three of them Sb's, by 10% in the median."}, "notes": ["The parameters are for atoms at rest. Velocities are for the γ ray of 37.13 keV. The coupling is eQVzz, for the ground level's tabulated quadrupole moment Q of −543 mb (Stone, IAEA, INDC(NDS)-0833, 2021).", "The isomer shift is against InSb, from the density at the nucleus by a straight line that is fitted to the measured shifts of 16 sites. In our tests that line put InSb itself at +0.47 mm/s, and not at zero. How well it ranks similar crystals hasn't been tested.", "Spin–orbit coupling is left out, which can move the gradients at and beside Sb. In our tests it moved some heavy elements' by next to nothing, and Bi's in Bi₂Se₃ by over half.", "The remaining notes are on the crystal's structure and ground state.", "r²SCAN puts Cu's and Ag's filled d levels too high, so such a compound's gap is typically 0.6 to 1.1 eV too narrow, and can close."], "values": {"sites": {"Sb": {"isomer_shift_mm_per_s": -5.68, "quadrupole_coupling_mm_per_s": 7.97, "Vzz_1e21_V_per_m2": -18.2, "asymmetry": 0.6, "Vzz_axis": "along c"}}}, "structure": {"cell": {"a": 7.994, "b": 11.362, "c": 8.059}, "sites": [["Ag", "4a", 0, 0, 0], ["Ca", "8b", 0.25, 0.25, 0.2162], ["Sb", "4a", 0, 0, 0.4883], ["S", "8c", 0, 0.2444, 0.4684], ["S", "8d", 0.2283, 0, 0.6943]], "relaxed_in": "r²SCAN", "starting_structure": "a calculated one from the Alexandria database"}, "ground_state": {"method": "r²SCAN", "program": "dft", "energy_above_hull_meV_per_atom": 13, "magnetic_order": "none"}, "notes_on_the_results": {"notes": ["By Löwdin's projections, Sb's valence shell holds 1.82 s and 2.41 p electrons, of which the p orbital along the axis of Vzz holds 0.90 electrons, and the two across it 0.75 each on average. These counts move charge from anions to cations, so they compare only between sites with like neighbours, and to about 0.03 electron. In our tests an imbalance of under 0.2 electron followed the gradient poorly. In a few test crystals an s electron was worth about −19 mm/s of shift, and a p electron +1."]}, "run_times": {"this_property": ["r²SCAN single point with electric field gradients (8 atoms, 200 k-points): 17 s on 4 vCPUs (AMD EPYC).", "r²SCAN single point (8 atoms, 200 k-points): 23 s on 4 vCPUs (AMD EPYC).", "Together these used 2.7 vCPU-minutes."]}}